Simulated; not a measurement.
{"property": "core-level binding energies and their shifts (XPS)", "surface": "bare Pt(111)", "species": "NH3 (ammonia), adsorbed whole. Its N is bonded to 1 Pt of the surface.", "structure_from": "r²SCAN+rVV10 in our DFT code relaxed it, after a search with a learned potential. It's the lowest structure found in which the adsorbate stays whole, and its reactions, which may lead lower, weren't searched for. In that functional it lies at -1.31 eV from the clean slab and the free adsorbate.", "series": ["Core levels after adsorption of the hydrides of C, N, O and F on bare Pt(111), changing the element", "Core levels after adsorption of NHx on bare Pt(111), changing the number of H", "Core levels after adsorption of NH3 on the close-packed faces of bare metals, changing the metal"], "slab": "The slab was cut from the bulk crystal, with 4 atomic layers. The lowest 2 are held at the bulk's places. Here its cell has 64 Pt, N and 3 H in all, on 1.07 nm², which makes 0.94 of the added species per nm².", "definition": "A binding energy is the energy that takes one electron out of that atom's core shell, with the other electrons relaxed and the nuclei held, as in the main line of an X-ray photoelectron spectrum (XPS). It counts from the Fermi level. For a shift from a gas, the clean face's work function is added. A shift is this line less the other, so that a positive one is a higher binding energy. Its initial-state part is the change in the depth of the shell's Kohn–Sham level without a hole, and its final-state part is the rest, which is negative where the hole is better screened. Satellites, multiplets and vibrations are left out.", "method": "Plane-wave PAW DFT in VASP 6.6.1, in r²SCAN, RPBE and PBEsol, all on that one structure, with a cutoff of 450 eV, real-space projectors, Gaussian smearing of 0.15 eV, a Γ-centred 3×3 mesh, and the Coulomb kernel cut off across the vacuum. The PAW files are Pt, N_GW and H. Each energy is the difference of two self-consistent total energies, with and without the hole (ΔSCF). The hole is spherical and has no spin, and the rest of the core is frozen. The runs have no spin. The electron goes to the Fermi level. Our own classical correction, for a charge and its mirror image with the calculated dipole, takes out the repulsion of the hole's periodic images. Charges are Bader's, from critic2, and count the hole's own. They're only a rough guide to a shift, since a hole makes its atom's basin swell, and the border between two atoms of one element moves easily. So a species' gain of Bader electrons overstates what the hole draws from the slab, most of all where its atom is bonded to the surface. A bond here is a distance within about 0.4 Å of the sum of two covalent radii.", "scale": "The calculation gives only differences, so each functional is made to match one measured line of each element, which no shift depends on: N 1s at 405.52 eV in NH3 gas (as given by Jana and Herbert, 2023); Pt 4f7/2 at 71.07 eV from the Fermi level in platinum (as given by NIST Technical Note 1289).", "known_errors": "Our lab check was on faces of metals, clean and with atoms or small molecules. r²SCAN missed 19 measured shifts of the substrate's own top atoms by 0.07 eV on average, or 20% of their mean size (RPBE by 0.06 eV and PBEsol by 0.06 eV), and by 0.1 at most, and had the right sign in 15 of the 15 of 0.2 eV or more. It missed 34 binding energies by 0.20 eV on average, or 0.05% (RPBE by 0.26 eV and PBEsol by 0.27 eV), and by 0.7 at most. In a change of those from one species or surface to another it missed by 0.29 eV, or 23% of the changes' mean size. That met our own marks. On the molecules by which we chose the PAW files, r²SCAN's shifts differed on average from those of all-electron PySCF, whose whole core relaxes, by 0.04 eV for N (1%; 8 molecules; 0.02 eV in the final-state part alone) and 0.03 eV for Pt (2%; 3 molecules; 0.05 eV in the final-state part alone). In tests on Al, Cu or Ru, a line moved by 0.02 eV on average and 0.07 at most with the holes twice as far apart, at the same coverage (6 holes, in PBEsol); by 0.01 eV on average and 0.02 at most with a finer k-mesh (6 holes, in PBEsol); by 0.04 eV on average and 0.14 at most with a cutoff of 600 eV and exact projectors (6 holes, in r²SCAN). At the top of a tall species the holes' distance moved one by 0.11 eV. No thicker slab of a metal was tested. No shift of a surface species from a free molecule was checked against measurements, and such a one also has the error of the face's vacuum level. The lines are for this coverage, and include the field of the species in the other cells. In three PBEsol tests outside metals, a quarter of the coverage moved a line by 0.14 to 0.37 eV, or 14 to 27% of the species' change to the vacuum level. A line also depends on its structure: bonds 0.02 Å shorter moved one molecule's Hf 4f by 0.22 eV.", "substrate": {"about": "Its own lines are of a hole in a supercell of 64 atoms of the bulk crystal, at the slab's calculated lattice. The scales' crystals have lattices of their own, so even a pure metal's line can differ a little from the one that sets its scale.", "binding_energy_eV": {"Pt 4f7/2": {"r²SCAN": 71.06, "RPBE": 71.06, "PBEsol": 71.06}}, "clean_face's_work_function_eV": {"r²SCAN": 5.79, "RPBE": 5.53, "PBEsol": 5.84}, "work_function_with_the_species_in_r²SCAN_eV": 4.71}, "lines": [{"line": "N 1s", "atom": "N1", "which_is": "N in NH3, bonded to 3 H, and to Pt of the surface", "atoms_like_it_with_itself": 1, "bond_lengths_ang": {"H": [1.02, 1.02, 1.02], "surface Pt": [2.1]}, "height_over_the_clean_face's_outermost_heavy_atom_ang": 2.2, "binding_energy_eV": {"r²SCAN": 400.09, "RPBE": 400.1, "PBEsol": 400.02}, "shifts": [{"from": "free NH3's N bonded to 3 H", "eV": {"r²SCAN": 0.36, "RPBE": 0.11, "PBEsol": 0.34}, "initial-state_part_in_r²SCAN_eV": 4.06, "final-state_part_in_r²SCAN_eV": -3.7}], "in_r²SCAN": {"bader_charge_without_and_with_the_hole_e": [-1.14, -1.29], "species'_gain_of_bader_electrons_with_the_hole": 0.48, "correction_for_the_hole's_images_already_included_eV": -0.02}}, {"line": "Pt 4f7/2", "atom": "Pt2", "which_is": "surface Pt bonded to 9 Pt, and to N of the species", "atoms_like_it_with_itself": 1, "bond_lengths_ang": {"Pt": "2.81 to 2.83", "species N": [2.1]}, "height_over_the_clean_face's_outermost_heavy_atom_ang": 0.1, "binding_energy_eV": {"r²SCAN": 71.44, "RPBE": 71.36, "PBEsol": 71.36}, "shifts": [{"from": "the substrate's own line", "eV": {"r²SCAN": 0.37, "RPBE": 0.3, "PBEsol": 0.3}, "initial-state_part_in_r²SCAN_eV": 0.27, "final-state_part_in_r²SCAN_eV": 0.1}], "in_r²SCAN": {"bader_charge_without_and_with_the_hole_e": [0.13, 0.14], "correction_for_the_hole's_images_already_included_eV": 0.0}}], "agreement_of_the_functionals": {"shifts_whose_sign_they_agree_on": 2, "shifts_whose_sign_they_disagree_on": 0, "their_mean_span": "0.16 eV, or 44% of the shifts' mean size"}, "clean_face's_top_atoms'_binding_energies_in_r²SCAN_eV": ["Pt bonded to 9 Pt, 0.0 Å deep: 70.72", "Pt bonded to 12 Pt, 2.3 Å deep: 71.01"], "structure": {"about": "In Å, with z along the outward normal. The atoms with lines are numbered, and the rest of the species and the slab's nearest atoms follow.", "cell_ang": [[11.102, 0.0, 0.0], [-5.551, 9.615, 0.0], [0.0, 0.0, 20.0]], "atoms": ["N1 0.00 0.00 0.00", "Pt2 0.00 0.00 -2.10", "H -0.86 0.42 0.33", "H 0.07 -0.96 0.33", "H 0.79 0.54 0.33", "Pt 1.40 -2.43 -2.20", "Pt -1.40 2.43 -2.19", "Pt 2.81 0.00 -2.20", "Pt 1.40 2.43 -2.20", "Pt -1.40 -2.43 -2.20", "Pt -2.80 0.00 -2.20", "Pt 0.00 -1.59 -4.44", "Pt -1.37 0.79 -4.44", "Pt 1.38 0.79 -4.44"]}, "run_times": ["the ground state of a slab in VASP, in PBEsol and then RPBE and then r²SCAN (68 atoms): 1,182 s on 16 vCPUs (Intel Xeon).", "a core hole of a slab in VASP, in PBEsol and then RPBE and then r²SCAN, 2 runs (68 atoms): 1,599 to 1,930 s each on 16 vCPUs (Intel Xeon)."]}